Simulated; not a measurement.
{"formula": "In2O3", "space_group": "Ia-3", "property": "infrared spectrum", "method": {"name": "r²SCAN, from the harmonic vibrations at Γ and the Born charges", "program": "dft", "known_error": "In our tests of r²SCAN on 200 measured infrared and Raman lines of 41 crystals, half of the frequencies were within 1.6% and nine in ten within 7%, soft ones worst, but no intensity was compared with a measurement."}, "notes": ["By symmetry, the optical modes are 4Ag + 4Eg + 14Tg, seen in Raman spectra alone; 16Tu, seen in infrared spectra alone; and 5Au + 5Eu, seen in neither.", "The lines are at their harmonic, transverse frequencies. Stability away from Γ wasn't calculated. Only some are described one by one, mostly the strongest. Intensities are areas, averaged over directions and for a mole of the formula as it's written. A relative one has the largest as 100, and is null where symmetry forbids the line. Only the main shares of the kinetic energy are given. A line with no motion named may still stretch bonds.", "The remaining notes are on the crystal's structure and ground state.", "The gap of an oxide of Zn, Cd, In or tetravalent Sn in r²SCAN is often half the real one."], "structure": {"cell": {"a": 10.158}, "sites": [["In", "8a", 0, 0, 0], ["In", "24d", 0.2839, 0, 0.25], ["O", "48e", 0.0954, 0.1401, 0.6321]], "relaxed_in": "r²SCAN", "starting_structure": "a measured one from the Crystallography Open Database"}, "values": {"infrared_active_lines": 16, "strongest_line_cm-1": 358, "its_intensity_km_per_mol": 1304, "total_intensity_km_per_mol": 3166, "highest_polar_longitudinal_frequency_cm-1": 614, "lines": [{"frequency_cm-1": 98, "symmetry": "Au", "relative_intensity": null, "raman_active": false, "kinetic_energy": "In 95%"}, {"frequency_cm-1": 305, "symmetry": "Tu", "relative_intensity": 11, "raman_active": false, "kinetic_energy": "O 92%", "motion": "stretches In–O"}, {"frequency_cm-1": 326, "symmetry": "Tu", "relative_intensity": 45, "raman_active": false, "kinetic_energy": "O 87%", "motion": "stretches In–O"}, {"frequency_cm-1": 358, "symmetry": "Tu", "relative_intensity": 100, "raman_active": false, "kinetic_energy": "O 89%", "motion": "stretches In–O"}, {"frequency_cm-1": 379, "symmetry": "Tu", "relative_intensity": 5, "raman_active": false, "kinetic_energy": "O 92%", "motion": "stretches In–O"}, {"frequency_cm-1": 403, "symmetry": "Tu", "relative_intensity": 59, "raman_active": false, "kinetic_energy": "O 92%", "motion": "stretches In–O"}, {"frequency_cm-1": 525, "symmetry": "Tu", "relative_intensity": 5, "raman_active": false, "kinetic_energy": "O 96%", "motion": "stretches In–O"}, {"frequency_cm-1": 551, "symmetry": "Tu", "relative_intensity": 6, "raman_active": false, "kinetic_energy": "O 97%", "motion": "stretches In–O"}, {"frequency_cm-1": 586, "symmetry": "Tu", "relative_intensity": 8, "raman_active": false, "kinetic_energy": "O 97%", "motion": "stretches In–O"}, {"frequency_cm-1": 620, "symmetry": "Tg", "relative_intensity": null, "raman_active": true, "kinetic_energy": "O 97%", "motion": "stretches In–O"}], "all_absorbing_lines_cm-1": [102, 125, 149, 154, 171, 214, 260, 305, 326, 358, 379, 403, 461, 525, 551, 586], "their_relative_intensities": [0, 0, 0, 0, 0, 2, 0, 11, 45, 100, 5, 59, 0, 5, 6, 8]}, "measured": ["The measured highest Raman-active phonon that isn't an LO mode is 636 cm⁻¹, at 10 K, by Raman spectroscopy, on a single crystal (Feldl et al., arXiv:2104.08092, 2021).", "A measured frequency includes anharmonicity, which a harmonic one leaves out, and a mode that the measurement doesn't see can lie higher."], "ground_state": {"method": "r²SCAN", "program": "dft", "energy_above_hull_meV_per_atom": 0, "magnetic_order": "none"}, "notes_on_the_results": {"notes": ["The Born charges, as means over directions and each element's atoms, are 3.26 for In and −2.17 for O. A flat surface's strongest phonon polariton, at which the permittivity is −1, lies at 498 cm⁻¹."]}, "run_times": {"this_property": ["r²SCAN DFPT Γ-point phonons, permittivity and Born charges with their ground state (40 atoms, 3×3×3 k-mesh, 6×6×6 k-mesh for the field's response in a reduced basis): 3.2 min on one H100 GPU."]}}